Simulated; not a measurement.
{"formula": "ZrTiN2", "space_group": "R-3m", "property": "electric field gradients and quadrupole couplings", "method": {"name": "r²SCAN", "program": "dft", "known_error": "In our tests on 74 crystals, 83 quadrupole couplings of various elements lay typically 10% from the measured ones, and within 25% four times in five, though small ones can be far off."}, "notes": ["The gradients are for atoms at rest. Vzz is the tensor's principal value of largest size. A coupling is the size of eQVzz/h, for the isotope's tabulated quadrupole moment Q (Stone, IAEA, INDC(NDS)-0833, 2021)."], "caution": "Some of these results are doubtful; see the notes after them.", "structure": {"cell": {"a": 3.129, "c": 15.261}, "sites": [["Zr", "3a", 0, 0, 0], ["Ti", "3b", 0, 0, 0.5], ["N", "6c", 0, 0, 0.2445]], "relaxed_in": "r²SCAN", "starting_structure": "a calculated one from the Materials Project"}, "values": {"sites": {"Zr": {"Vzz_1e21_V_per_m2": -1.07, "asymmetry": 0.0, "isotope": "91Zr", "quadrupole_coupling_size_MHz": 4.55, "highest_NQR_line_MHz": 1.36}, "Ti": {"Vzz_1e21_V_per_m2": 0.05, "asymmetry": 0.0, "isotope": "49Ti", "quadrupole_coupling_size_MHz": 0.293, "highest_NQR_line_MHz": 0.063}, "N": {"Vzz_1e21_V_per_m2": -0.04, "asymmetry": 0.0, "Vzz_axis": "along c", "isotope": "14N", "quadrupole_coupling_size_MHz": 0.022, "highest_NQR_line_MHz": 0.016}}}, "ground_state": {"method": "r²SCAN", "program": "dft", "energy_above_hull_meV_per_atom": 60, "magnetic_order": "none"}, "notes_on_the_results": {"notes": ["By Löwdin's projections, N's p orbital along the axis of Vzz holds 1.43 electrons, and the two across it 1.43 each on average. These counts move charge from anions to cations, so they compare only between sites with like neighbours, and to about 0.03 electron. In our tests an imbalance of under 0.2 electron followed the gradient poorly.", "At Zr and Ti, a coarser mesh of k-points may change the gradient by up to a quarter, or by 0.04 × 10²¹ V/m² where it is small.", "The remaining notes are on the crystal's structure and ground state.", "Learned potentials relaxed some other structures of this formula and put them higher, and DFT didn't calculate them, so one may still be lower."]}, "run_times": {"this_property": ["r²SCAN single point with electric field gradients (4 atoms, 23,328 k-points): 11 s on 16 vCPUs (AMD EPYC).", "r²SCAN single point with electric field gradients (4 atoms, 8,788 k-points): 13 s on 4 vCPUs (AMD EPYC).", "r²SCAN single point (4 atoms, 5,324 k-points): 9 s on 4 vCPUs (AMD EPYC).", "Together these used 4.4 vCPU-minutes."]}}